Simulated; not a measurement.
{"formula": "Na2CaZrSe4", "space_group": "P2/m", "property": "effective masses", "method": {"name": "r²SCAN+rVV10 without spin–orbit coupling or phonons, as the bare bands' conductivity masses, averaged over each edge's carriers at 300 K", "program": "The DFT code and BoltzTraP2 26.3.1", "known_error": "In our tests against HSE06 with spin–orbit coupling, r²SCAN's mean masses were 8% off for the electrons of 12 semiconductors and 13% off for the holes of nine, which were mostly too light."}, "notes": ["A carrier's mass is the harmonic mean over directions.", "The distance to the next band is the least at one k-point, among the states within 0.1 eV of the edge."], "caution": "The crystal's structure or ground state is in some doubt; see the notes after the results.", "structure": {"cell": {"a": 7.055, "b": 4.015, "c": 7.195, "beta": 108.29}, "sites": [["Na", "1a", 0, 0, 0], ["Na", "1e", 0.5, 0.5, 0], ["Ca", "1f", 0, 0.5, 0.5], ["Zr", "1g", 0.5, 0, 0.5], ["Se", "2m", 0.2654, 0, 0.7299], ["Se", "2n", 0.2749, 0.5, 0.2745]], "relaxed_in": "r²SCAN+rVV10", "starting_structure": "a calculated one from the Alexandria database"}, "values": {"electron_mass_mₑ": 0.61, "electron_masses_by_direction_mₑ": {"along b": 0.27, "at 2° from [101]": 0.95, "along [10−1]": 5.4}, "electron_density_of_states_mass_mₑ": 0.96, "effective_density_of_conduction_states_at_300_K_per_cm3": 2.4e+19, "conduction_bottom_at": "Γ", "distance_to_the_next_conduction_band_eV": 1.2, "hole_mass_mₑ": 0.58, "hole_masses_by_direction_mₑ": {"along b": 0.26, "at 4° from a": 0.86, "at 4° from the normal to the ab plane": 5.5}, "hole_density_of_states_mass_mₑ": 0.94, "effective_density_of_valence_states_at_300_K_per_cm3": 2.3e+19, "valence_top_at": "Γ", "distance_to_the_next_valence_band_eV": 0.12}, "ground_state": {"method": "r²SCAN+rVV10", "program": "dft", "energy_above_hull_meV_per_atom": 26, "magnetic_order": "none"}, "notes_on_the_results": {"notes": ["The remaining notes are on the crystal's structure and ground state.", "At its size, the gap in r²SCAN+rVV10 is typically 20 to 40% too narrow, by our tests, and can be under half the real one."]}, "run_times": {"this_property": ["r²SCAN+rVV10 single point with band energies, 6 runs (8 atoms, 120 k-points): from 4 s (bands at 63 k-points) to 16 s (bands at 78 k-points) on 16 vCPUs, summing to 65 s.", "BoltzTraP2, band interpolation and Boltzmann transport (8 atoms, 4 bands, 558 irreducible k-points): 20 s on 4 vCPUs (AMD EPYC).", "Together these used 19 vCPU-minutes."]}}